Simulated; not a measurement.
{"formula": "V1.75Al0.25O3", "space_group": "C2/c", "property": "random alloy", "of": {"alloy": "(V1-xAlx)2O3", "x": 0.125}, "method": {"name": "r²SCAN+U (U = 1 eV on V) on a special quasirandom cell of 60 atoms, at 0 K and without the entropy of mixing; the gap is HSE06's without spin–orbit coupling, from that cell's highest filled level to its lowest empty one", "program": "The DFT code, and icet 4.0 for the arrangement", "known_error": "In our tests on seven magnetic oxides of Ti or V, HSE06's gap was 0.9 to 2.2 eV wider than the measured one."}, "notes": ["The gap is that of one small arrangement, whose outermost levels may lie on a few atoms, so it can differ in a larger cell.", "r²SCAN+U can choose the wrong magnetic order for an end member, or give one to a crystal that really has none.", "The cell holds only 3 Al atoms, so it is a rough stand-in for a random alloy.", "The distances are means over each shared site's 6 nearest atoms.", "The formation energy is relative to V's fitted energy, fcc Al and O₂'s fitted energy.", "Our list of phases has no other structure of this formula, so none was compared."], "structure": {"cell": {"a": 8.59, "b": 5.05, "c": 5.484, "beta": 123.22}, "sites": [[{"V": 0.875, "Al": 0.125}, "8f", 0.097, 0.2477, 0.0507], ["O", "4e", 0, 0.0669, 0.25], ["O", "8f", 0.1524, 0.4001, 0.756]], "relaxed_in": "r²SCAN+U", "starting_structure": "one between the relaxed V2O3 and Al2O3, both begun in the structure of V2O3, which is a measured one from the Crystallography Open Database"}, "values": {"band_gap_eV": 2.2, "mixing_energy_meV_per_atom": 16.0, "interaction_parameter_eV_per_shared_site": 0.365, "formation_energy_eV_per_atom": -2.611, "net_spin_moment_μB_per_atom": null, "mean_sizes_of_spin_moments_in_atomic_spheres_μB": {"V": 1.46}, "density_g_per_cm3": 4.8, "volume_Å3_per_atom": 9.95, "volume_above_vegards_law_percent": 0.2, "mean_nearest_neighbour_distances_Å": {"V–O": 2.02, "Al–O": 1.95}}, "ground_state": {"method": "r²SCAN+U", "program": "dft", "energy_above_hull_meV_per_atom": 16}, "notes_on_the_results": {"notes": ["The cell's spins were started in the antiferromagnetic order that was found for V2O3, with its ions' orbitals filled as in the end members. No other start was tried, so a lower state may exist, and a real alloy's spins may be disordered. The mixing energy is taken from each end member's own lowest state, which for Al2O3 has no moments.", "The cell's net moment of 0.03 μB per atom doesn't count as a value, since it depends on how this one arrangement shares the atoms between the two directions of spin.", "The structure is the supercell's average, in V2O3's symmetry, and the atoms lie up to 0.13 Å from its sites. A learned potential took the relaxation's first steps, and DFT finished it."]}, "run_times": {"this_property": ["r²SCAN+U single point, 13 runs: from 5 s (10 atoms, 320 k-points, light settings) to 16 s (10 atoms, 108 k-points, spin-polarised) on 4 vCPUs, summing to 2.4 min.", "r²SCAN+U single point, 13 runs (spin-polarised): from 6 s (20 atoms, 200 k-points, light settings) to 5.7 min (60 atoms, 75 k-points) on 16 vCPUs, summing to 8.1 min.", "r²SCAN+U search for the lowest filling of the orbitals, 3 runs (spin-polarised, light settings): from 11 s (20 atoms, 18 k-points) to 63 s (10 atoms, 3×3×3 k-mesh) on 4 vCPUs, summing to 97 s.", "r²SCAN+U relaxation (10 atoms, 432 k-points, spin-polarised, 5 steps): 16 s on 4 vCPUs (Intel Xeon 6975P-C).", "r²SCAN+U relaxation, 5 runs (spin-polarised): from 18 s (20 atoms, 90 k-points, 10 steps) to 6.7 min (60 atoms, 36 k-points, 7 steps) on 16 vCPUs (AMD EPYC), summing to 8.3 min.", "r²SCAN+U single point with band energies, 8 runs (spin-polarised): from 7 s (20 atoms, 200 k-points, bands at 8 k-points) to 9.6 min (60 atoms, 75 k-points, bands at 84 k-points) on 16 vCPUs (AMD EPYC), summing to 25 min.", "The learned potential PET-MAD, first guess at the structure, which DFT may not use (20 atoms): 20 s on 4 vCPUs (AMD EPYC).", "r²SCAN single point, 3 runs: from 12 s (10 atoms, 448 k-points) to 15 s (20 atoms, 60 k-points, spin-polarised) on 4 vCPUs (AMD EPYC), summing to 40 s.", "r²SCAN single point (20 atoms, 224 k-points): 9 s on 16 vCPUs (AMD EPYC).", "r²SCAN relaxation (20 atoms, 60 k-points, 5 steps): 6 s on 16 vCPUs (AMD EPYC).", "r²SCAN relaxation, 2 runs (20 atoms): 8 s (36 k-points, 2 steps) and 12 s (48 k-points, 7 steps) on 4 vCPUs (AMD EPYC).", "r²SCAN single point with band energies (10 atoms, 448 k-points, bands at 213 k-points): 6 s on 16 vCPUs (AMD EPYC).", "r²SCAN single point with band energies (10 atoms, 448 k-points, bands at 5 k-points): 11 s on 4 vCPUs (AMD EPYC).", "The learned potential PET-OMat, relaxations of the shaken end members, with the choice of their supercell (60 atoms): 31 s on 4 vCPUs (AMD EPYC).", "icet and the learned potential PET-OMat, search for a special quasirandom structure, and its relaxation to start DFT from (60 atoms): 35 s on 4 vCPUs (AMD EPYC).", "HSE06 single point with band energies (60 atoms, 18 k-points, bands at 6 k-points, spin-polarised): 8.9 min on 32 vCPUs (AMD EPYC).", "Together these used 16 vCPU-hours.", "Its runs, timed or not, include those on its pure end members."]}}